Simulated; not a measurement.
{"title": "AlCl₃(g) → AlCl₂* + Cl*, at two neighbouring rebonded atoms at a step's foot (bare Si and bare Si) on otherwise H-covered Si(001)-2×1 with rebonded SB steps", "sort": "dissociative adsorption", "process": "epitaxy on Si from the vapour, or its doping, pretreatment or contamination", "equation": "AlCl₃(g) → AlCl₂* + Cl*", "surface": "H-covered Si(001)-2×1 with rebonded SB steps: a strip of the top layer, three dimers long, that repeats every eight surface spacings. The steps cross its dimer rows, and the lower terrace's first atoms are bonded to their edges. Each dangling bond bears H, except at the reacting site. The site is two neighbouring rebonded atoms at a step's foot (Si and Si), which are bare. What it costs to uncover a site isn't counted. In the equation, * marks a group on the surface.", "molecules": ["aluminium trichloride"], "series": [{"series": "dissociative adsorption, as the face changes (reaction: AlCl₃(g) → AlCl₂* + Cl*; crystal: Si; cover of the other sites: H)", "what_changes": "the face", "here": "(001)-2×1 with rebonded SB steps, at two neighbouring rebonded atoms at a step's foot (bare Si and bare Si)"}, {"series": "dissociative adsorption, as the reaction changes (crystal: Si; face: (001)-2×1 with rebonded SB steps; cover of the other sites: H; at two neighbouring rebonded atoms at a step's foot (bare Si and bare Si))", "what_changes": "the reaction", "here": "AlCl₃(g) → AlCl₂* + Cl*"}], "method": {"slab": "The slab has 7 atomic layers, and was built at the bulk's r²SCAN+rVV10 lattice constants. Its lowest two layers are held, as is the underside's ending of H. The top's reconstruction and cover were chosen, and weren't tested against others. For this record DFT relaxed all but the 128 held atoms of the slab's 294 (Si₂₀₄H₉₀), in a periodic cell of 15.37 by 30.75 Å at 90° (4.73 nm²) that is 25 Å high.", "dft": "Plane-wave PAW DFT in our DFT code, with a cutoff of 510 eV (around which the plane waves fade out), the single k-point (0.25, 0.25), Gaussian smearing of 0.02 eV and a dipole correction. Each gas is one molecule in a box, at the same cutoff. Structures were converged on r²SCAN+rVV10's own forces, to 0.03 eV/Å unless a doubt says otherwise, by our optimiser, in which a learned potential only chooses the next point. Each energy is then a single point with a search for lower electronic states, magnetic ones included. The values in HSE06-D3(BJ), rev-vdW-DF2, RPBE and ωB97M-V are such single points on r²SCAN+rVV10's structures, and not those methods' own minima or saddles. RPBE has no dispersion term, so can put a state that dispersion binds, as it does a large adsorbed molecule, far too high.", "search": "Paths were searched with the potential PET-MAD (PET-MAD-S 1.6, learned from r²SCAN without spin), with D3(BJ) added. From 2 choices of reacting atoms it relaxed 80 poses with the bonds half made, tried to climb from 11 of them to saddles, and drove the bonds from 26 other starts, and found 26 paths, repeats included. One of the lowest paths was then tried in DFT. A lower path, or another reaction altogether, may exist. Any barrier between the gas and the path's start wasn't searched for in DFT."}, "known_errors": ["This sort of step missed our check against measurements. Against 3 measured activation energies of hydrides' and HCl's sticking on Si(001) and Ge(001), with zero-point terms added and the lowest of our mechanisms for each, r²SCAN+rVV10 was off by 0.33 eV on average (98% of their mean size), and too low in each. On the same structures the error was 0.26 eV (77%) in HSE06-D3(BJ), 0.21 eV (62%) in rev-vdW-DF2, 0.19 eV (57%) in RPBE. An apparent activation energy of sticking is only a rough measure of the saddle's energy from the gas.", "In 94 random steps of this kind, a second search with two to four times the tries found a path more than 0.1 eV lower, or one with no barrier, in 6, where barriers averaged 1.0 eV. Six slower ones hadn't ended, and neither search can find a mechanism that wasn't among its routes.", "On our structures, mostly of non-metals, VASP's single points repeated 133 of r²SCAN+rVV10's barriers to 0.008 eV on average (1% of their mean size), and 159 reaction energies to 0.012 eV (1%). A finer k-mesh moved such values by under 0.01 eV on average (under 1%), and by 0.17 eV at most.", "Energies are electronic ones, extrapolated to no smearing, with no zero-point, thermal or entropy terms and no spin–orbit coupling. They hold for this slab and coverage, and the slab's size wasn't varied for this case."], "doubts": ["Some of these results are doubtful; see the notes after them."], "reacting_bonds": {"site_and_mechanism": "AlCl₂ goes to a surface Si atom and Cl to the other", "bonds_to_form": ["Al295–Si23", "Cl296–Si24"], "bonds_to_break": ["Al295–Cl296"]}, "outcome": "No saddle was found, and the barrier is unknown. The atoms were dragged into the product's bonding, and fell out of it when they were let go.", "values": [{"quantity": "barrier", "definition": "No saddle was found, in r²SCAN+rVV10. The other methods didn't test that.", "eV": null}], "states": {"about": "All of these are r²SCAN+rVV10's, unless a key names another method. An atom's number is its place in the cell, and a bonded neighbour is any atom within about 1.3 times the sum of the covalent radii, which at a saddle can be a mere contact. Energies count from the surface before the step, with any arriving gas far away. Bader's charges are left out where their basins were doubtful, and on a slab with covalent bonds between like atoms, where their signs can mislead. Löwdin's are on another scale, and are too positive by the electrons that their orbitals miss, as their mean shows. Atoms' moments are Hirshfeld's. A slab's gap and edges are those of the whole thin slab at its k-points, surface states and underside included, so they aren't the material's own. Those points omit Γ, so they can overstate even the slab's gap, and serve only to compare states. Where a molecule has no bound empty level, its LUMO is a state of its box. The dipole is the whole cell's, and is positive where its positive end is on top.", "in_order": [{"state": "the surface before the step", "is": "a minimum", "bonded_neighbours_Å": {"Si23": "Si55 2.37, Si54 2.38, Si27 2.50", "Si24": "Si55 2.37, Si56 2.38, Si28 2.50"}, "loewdin_charges_e": {"Si23": 0.04, "Si24": 0.04, "mean of all atoms": 0.04}, "moments_muB": {"cell": 0.0, "Si24": -0.59, "Si23": 0.59}, "gap_eV": {"r²SCAN+rVV10": 1.2, "HSE06-D3(BJ)": 1.56}, "band_edges_from_the_vacuum_eV": {"r²SCAN+rVV10": {"highest_filled": -5.09, "lowest_empty": -3.89}, "HSE06-D3(BJ)": {"highest_filled": -5.27, "lowest_empty": -3.71}}, "dipole_e_Å": 0.45}, {"state": "the arriving gas", "is": "a molecule of AlCl₃", "lengths_Å": {"Al295–Cl296": 2.07}, "bonded_neighbours_Å": {"Al295": "Cl297 2.07, Cl298 2.07, Cl296 2.07", "Cl296": "Al295 2.07"}, "loewdin_charges_e": {"Al295": 1.07, "Cl296": -0.28, "mean of all atoms": 0.06}, "homo_lumo_gap_eV": {"r²SCAN+rVV10": 6.51, "HSE06-D3(BJ)": 7.14}}, {"state": "the path's start", "is": "a minimum", "energy_eV": -2.48, "lengths_Å": {"Al295–Si23": 2.44, "Cl296–Si24": 2.2, "Al295–Cl296": 2.49}, "bonded_neighbours_Å": {"Si23": "Si55 2.39, Si54 2.42, Si27 2.51, Al295 2.44", "Si24": "Cl296 2.20, Si55 2.37, Si56 2.40, Si28 2.50", "Al295": "Cl297 2.11, Cl298 2.11, Cl296 2.49, Si23 2.44", "Cl296": "Si24 2.20, Al295 2.49"}, "loewdin_charges_e": {"Si23": -0.11, "Si24": 0.32, "Al295": 0.75, "Cl296": -0.13, "mean of all atoms": 0.04}, "gap_eV": {"r²SCAN+rVV10": 1.42, "HSE06-D3(BJ)": 1.85}, "dipole_e_Å": -0.05}, {"state": "the path's end", "is": "no minimum, but the point to which the atoms were dragged", "energy_eV": -2.41, "lengths_Å": {"Al295–Si23": 2.42, "Cl296–Si24": 2.14, "Al295–Cl296": 2.87}}]}, "structures": {"about": "Positions in Å of the reacting groups and the atoms that hold them, with the vacuum along +z. The slab is periodic in its plane, so two bonded atoms may be printed a cell apart. The minima and saddles are r²SCAN+rVV10's.", "the path's start": "Si23 7.76 10.64 13.79; Si24 11.44 10.67 13.60; Si27 7.76 13.14 13.55; Si28 11.46 13.17 13.56; Si54 5.80 9.87 12.61; Si55 9.56 9.86 12.41; Si56 13.46 9.86 12.59; Al295 8.62 10.04 15.99; Cl296 11.08 9.90 15.63; Cl297 8.31 8.08 16.73; Cl298 8.61 11.63 17.38"}, "notes_on_the_results": {"doubts": ["The path's start is a minimum at -2.48 eV in r²SCAN+rVV10, in which Al295–Cl296 lengthened by over a fifth already. No saddle was located for that, and the path covers only the way on from there."]}, "run_times": ["relaxations with the learned potential PET-MAD and D3(BJ) (294 atoms): 71 s on 8 vCPUs (AMD EPYC).", "r²SCAN+rVV10 relaxation in our DFT code, with the learned potential PET-MAD choosing the steps, 6 runs (294 to 298 atoms): 147 to 1,694 s each on 16 vCPUs (AMD EPYC, Intel Xeon).", "a run of our DFT code that needed more memory, 12 runs (294 to 298 atoms): 144 to 2,185 s each on 16 vCPUs (AMD EPYC, AMD EPYC 9755, Intel Xeon).", "r²SCAN+rVV10 single point in our DFT code, with a search for lower electronic states, 8 runs (294 to 298 atoms): 220 to 699 s each on 32 vCPUs (AMD EPYC, AMD EPYC 9755).", "search for the step's paths with the learned potential PET-MAD and D3(BJ) (298 atoms): 2,177 s on 16 vCPUs (Intel Xeon).", "r²SCAN+rVV10 relaxation of a molecule in our DFT code, with the learned potential PET-MAD choosing the steps (4 atoms): 15 s on 8 vCPUs (AMD EPYC).", "r²SCAN+rVV10 single point of a molecule in our DFT code, with a search for lower electronic states (4 atoms): 17 s on 8 vCPUs (AMD EPYC).", "r²SCAN+rVV10 search for saddles and their ends in our DFT code, with the learned potential PET-MAD choosing the steps (298 atoms): 6,067 s on 16 vCPUs (Intel Xeon).", "rev-vdW-DF2 single point of a molecule in our DFT code, with a search for lower electronic states (4 atoms): 14 s on 8 vCPUs (AMD EPYC).", "RPBE single point of a molecule in our DFT code, with a search for lower electronic states (4 atoms): 5 s on 8 vCPUs (AMD EPYC).", "HSE06-D3(BJ) single point of a molecule in our DFT code, with a search for lower electronic states (4 atoms): 14 s on 8 vCPUs (AMD EPYC).", "ωB97M-V single point of a molecule in our DFT code, with a search for lower electronic states (4 atoms): 46 s on 8 vCPUs (AMD EPYC).", "rev-vdW-DF2 single point in our DFT code, with a search for lower electronic states, 2 runs (294 to 298 atoms): 193 to 218 s each on 32 vCPUs (AMD EPYC, Intel Xeon).", "RPBE single point in our DFT code, with a search for lower electronic states, 2 runs (294 to 298 atoms): 296 to 396 s each on 16 vCPUs (AMD EPYC, Intel Xeon).", "HSE06-D3(BJ) single point in our DFT code, with a search for lower electronic states (294 atoms): 47 s on one H200.", "ωB97M-V single point in our DFT code, with a search for lower electronic states (294 atoms): 289 s on one H200.", "HSE06-D3(BJ) single point in our DFT code, with a search for lower electronic states (298 atoms): 1,163 s on 32 vCPUs (AMD EPYC).", "a run of our DFT code that needed more memory (298 atoms): 6,342 s on 32 vCPUs (AMD EPYC 9755).", "a run of our DFT code that needed more memory (298 atoms): 5,972 s on 60 vCPUs (Intel Xeon).", "ωB97M-V single point in our DFT code, with a search for lower electronic states (298 atoms): 7,361 s on 32 vCPUs (Intel Xeon).", "r²SCAN+rVV10 force constants by finite differences in our DFT code (4 atoms): 72 s on 8 vCPUs (AMD EPYC).", "r²SCAN+rVV10 force constants by finite differences in our DFT code, 2 runs (294 to 298 atoms): 4,461 to 4,743 s each on 16 vCPUs (AMD EPYC, Intel Xeon).", "search for the lowest product with the learned potential PET-MAD and D3(BJ) (298 atoms): 440 s on 16 vCPUs (Intel Xeon)."]}